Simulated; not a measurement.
{"formula": "Ni4Pt5", "space_group": "I4/mmm", "property": "magnetic ground state among collinear orders", "method": {"name": "r²SCAN", "program": "dft", "known_error": "On metals of V to Ni other than oxides and halides in our tests, it told rightly whether a magnet has a net moment or is an antiferromagnet in 82 of 96, made strong magnets' net moments 14% too large on average, and gave moments to 13 of 22 that have no magnetic order. Its competing phases and elements may have used any of our builds. Put on one zero, their energies agreed within 0.13 meV per atom in nine of ten, but about one magnetic run in fifty ended in another state."}, "notes": ["The moments are spins alone, and a site's is that within a sphere whose radius is about 0.4 of its atom's shortest bond.", "A label such as Pt1 counts that element's sites, in the structure's order.", "The values with spin–orbit coupling rest on a further run, with no atom moved and the spins started along c. All the others leave it out.", "Moments that are too large can reverse the polarisation's sign, as they do in iron.", "In our tests r²SCAN made most magnetic metals' net moments too large, a few by over half. A weak moment can be several times too large, and even a large one may not be real."], "caution": "Some of these results are doubtful; see the notes after them.", "values": {"magnetic_order": "ferromagnetic", "kind_of_order_is_decided_in_this_method": true, "net_moment_μB_per_formula_unit": 4.78, "magnetisation_T": 0.46, "site_moments_μB": {"Ni": 1.02, "Pt1": 0.17, "Pt2": 0.21}, "spin_polarisation_at_fermi_level_percent": -40, "with_spin_orbit": {"sizes_of_spin_moments_μB": {"Ni": 1.01, "Pt": 0.2}, "net_spin_moment_μB_per_formula_unit": 4.71}, "without_it_on_the_same_k_points": {"sizes_of_spin_moments_μB": {"Ni": 1.04, "Pt": 0.22}, "net_spin_moment_μB_per_formula_unit": 4.9}, "list_of_orders": [{"order": "parallel spins", "energy_meV_per_magnetic_atom": 0}, {"order": "spins opposed in none of the Ni–Ni pairs at 2.48 Å, none at 2.61 Å and half at 3.87 Å", "energy_meV_per_magnetic_atom": 10.4}, {"order": "spins opposed in none of the Ni–Ni pairs at 2.48 Å, none at 2.61 Å and all at 3.87 Å", "energy_meV_per_magnetic_atom": 19.8}, {"order": "spins opposed in all of the Ni–Ni pairs at 2.48 Å, half at 2.61 Å and none at 3.87 Å", "energy_meV_per_magnetic_atom": 97}]}, "structure": {"cell": {"a": 7.958, "c": 3.851}, "sites": [["Ni", "8i", 0.344, 0, 0], ["Pt", "2a", 0, 0, 0], ["Pt", "8h", 0.3288, 0.3288, 0]], "relaxed_in": "r²SCAN", "starting_structure": "a calculated one from the Alexandria database"}, "ground_state": {"method": "r²SCAN", "program": "dft", "energy_above_hull_meV_per_atom": 52}, "notes_on_the_results": {"notes": ["By their coarse meshes of k-points, the list's energies can be several meV off.", "The polarisation is averaged over about 0.1 eV, and is negative since it favours the minority spin.", "Another structure of this formula, one from Alexandria in space group C2/m, lies 12 meV per atom below the crystal.", "This is the lowest state found from 13 collinear starts. The list's distances and energies, per Ni, are from rougher runs with fewer k-points, on the structure relaxed from parallel spins. With the two compared states relaxed and with the full k-points, the best other state lies 6.9 meV per Ni higher. The list leaves out further states, from +101 up."]}}